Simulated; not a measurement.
{"formula": "HfPdAu6", "space_group": "C2/m", "property": "plasma frequency and Fermi velocity", "method": {"name": "r²SCAN", "program": "The DFT code and BoltzTraP2 26.3.1", "known_error": "In our tests on 28 metals, its plasma frequencies missed the measured ones by 13% in the median and were mostly too high, most of all in the magnets Fe and FeSn, at 1.7 and 2.6 times the measured."}, "notes": ["BoltzTraP2 interpolated the bands from 1130 irreducible k-points. The sums over the Fermi surface are at 300 K, without spin–orbit coupling. The plasma frequency is Drude's, unscreened. All electrons are taken to have one mean free path λ, which isn't calculated. Correlations that make electrons heavier are left out."], "values": {"plasma_frequency_eV": 4.71, "rms_fermi_velocity_1e5_m_per_s": 5.97, "resistivity_times_mean_free_path_1e-16_ohm_m2": 14.1, "lowest_plasma_frequency_eV": 4.25, "highest_plasma_frequency_eV": 5.19, "resistivity_times_mean_free_path_along_best_axis_1e-16_ohm_m2": 11.9, "resistivity_times_mean_free_path_along_worst_axis_1e-16_ohm_m2": 16.8}, "structure": {"cell": {"a": 9.087, "b": 4.139, "c": 8.402, "beta": 118.11}, "sites": [["Hf", "2a", 0, 0, 0], ["Pd", "2c", 0, 0, 0.5], ["Au", "4i", 0.2478, 0, 0.375], ["Au", "4i", 0.2489, 0, 0.8726], ["Au", "4i", 0.499, 0, 0.7506]], "relaxed_in": "r²SCAN", "starting_structure": "a calculated one from the Alexandria database"}, "ground_state": {"method": "r²SCAN", "program": "dft", "energy_above_hull_meV_per_atom": 44, "magnetic_order": "none"}, "notes_on_the_results": {"notes": ["The plasma frequency is 5.19 eV at 3° from a, 4.65 along b and 4.25 at 3° from the normal to the ab plane, with a root mean square of 4.71. On their own k-mesh, these sums have 0.42 states per eV and atom at the Fermi level.", "The resistivity times λ is 11.9 × 10⁻¹⁶ Ω m² at 3° from a, 14.4 along b and 16.8 at 3° from the normal to the ab plane, with a harmonic mean of 14.1."]}, "run_times": {"this_property": ["r²SCAN single point with band energies, 5 runs (8 atoms, 375 k-points): from 21 s (bands at 148 k-points) to 44 s (bands at 1,130 k-points) on 16 vCPUs (Intel Xeon), summing to 2.5 min.", "BoltzTraP2, band interpolation and Boltzmann transport, 3 runs (8 atoms, 4 bands): from 4 s (148 irreducible k-points) to 7 s (1,130 irreducible k-points) on 4 vCPUs (AMD EPYC), summing to 16 s.", "Together these used 40 vCPU-minutes."]}}